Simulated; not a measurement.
{"formula": "Ba(OH)I·4H2O", "space_group": "P-1", "property": "refractive index and optical absorption", "method": {"name": "r²SCAN+rVV10 by independent particles, moved to HSE06's gap, without excitons, local fields, phonons or spin–orbit coupling", "program": "dft", "known_error": "In our tests on 54 crystals with direct gaps over 1.2 eV, it missed the refractive index measured below the gap by 3% on average, while Abbe numbers were about a quarter too high, and absorption near the edge was often only half the measured."}, "notes": ["Local fields would lower the index and the absorption most for light polarised perpendicular to its layers. In our tests on four layered semiconductors, that index less the one within the layers was 0.2 to 0.6 too high, so a large birefringence may be half the real one, and a small one many times too small or of the wrong sign. If p, d or f levels of I form a band edge, spin–orbit coupling mixes them, which can shrink the spread between polarisations.", "The remaining notes are on the crystal's structure and ground state.", "The gap in r²SCAN+rVV10 is typically 20 to 30% too narrow, by our tests.", "With spin–orbit coupling a gap in r²SCAN+rVV10 is usually too narrow, so it needn't be nearer the real one than the gap without."], "caution": "Some of these results are doubtful; see the notes after them.", "structure": {"cell": {"a": 6.23, "b": 8.002, "c": 8.017, "alpha": 90.59, "beta": 107.17, "gamma": 90.56}, "sites": [["Ba", "2i", 0.1742, 0.0402, 0.2804], ["O", "2i", 0.159, 0.8455, 0.571], ["O", "2i", 0.1859, 0.8377, 0.9948], ["O", "2i", 0.2118, 0.1741, 0.8356], ["O", "2i", 0.4423, 0.1636, 0.603], ["O", "2i", 0.4921, 0.1821, 0.1502], ["H", "2i", 0.1297, 0.7301, 0.5309], ["H", "2i", 0.1476, 0.2856, 0.8231], ["H", "2i", 0.1609, 0.7239, 0.0264], ["H", "2i", 0.297, 0.8395, 0.6757], ["H", "2i", 0.3156, 0.8293, 0.9426], ["H", "2i", 0.3226, 0.1723, 0.9574], ["H", "2i", 0.3596, 0.1678, 0.6916], ["H", "2i", 0.4712, 0.2998, 0.1698], ["H", "2i", 0.5035, 0.276, 0.6033], ["I", "2i", 0.1667, 0.4978, 0.2855]], "relaxed_in": "r²SCAN+rVV10", "starting_structure": "a measured one from the Crystallography Open Database"}, "values": {"refractive_index_at_long_wavelengths": 1.66, "electronic_permittivity": 2.75, "refractive_index_at_589_nm": 1.68, "refractive_index_at_589_nm_by_polarisation": {"at 36° from a": 1.68, "perpendicular to the ab plane": 1.68, "at 36° from b": 1.7}, "birefringence_at_long_wavelengths": 0.018, "birefringence_at_589_nm": 0.019, "abbe_number": 37, "onset_of_direct_absorption_at_1_per_μm_eV": 4.89, "onset_above_band_gap_eV": 0.07, "onset_of_direct_absorption_at_10_per_μm_eV": 5.79, "direct_absorption_at_589_nm_per_μm": 0, "efficiency_of_an_ideal_solar_cell_0.5_μm_thick_by_direct_absorption_percent": 0.0}, "ground_state": {"method": "r²SCAN+rVV10", "program": "dft", "energy_above_hull_meV_per_atom": 0, "magnetic_order": "none"}, "notes_on_the_results": {"notes": ["Every transition is moved up by 0.72 eV, which makes the least direct gap 4.83 eV, as in HSE06. That is also its band gap, to within 0.02 eV.", "The transition across r²SCAN+rVV10's least direct gap, at Γ, is allowed: its Kane energy 2|p|²/m is 1.58 eV, as a mean over polarisations.", "Some polarisation reaches 1 per μm at 4.84 eV, and at 5.69 eV all of them do, a spread of 0.85 eV. The first polarisation lies nearly perpendicular to the ab plane and the last perpendicular to the ac plane, 90° apart.", "Up to 12 eV, the mean ε₂, smoothed, has peaks of 4.6 at 7.5 eV and 2.4 at 10.2 eV.", "Spin–orbit coupling, which is left out, narrows the least direct gap by 0.18 eV, and may move the onsets by as much.", "The onsets share the error of HSE06's gap. In our tests on crystals other than halides to which it gave 4 to 6 eV, HSE06 missed 14 measured band gaps by 0.4 eV on average, nearly always too narrow, and 28 edges of absorption by as much, either way."]}, "run_times": {"this_property": ["HSE06 single point with band energies (32 atoms, 3×3×3 k-mesh, bands at 9 k-points): 38 s on 16 vCPUs (AMD EPYC).", "r²SCAN+rVV10 single point with independent-particle optics, 2 runs (32 atoms, 48 k-points): 21 s (1 k-point for the optics, 62 empty bands) and 6.7 min (97 empty bands) on 16 vCPUs (AMD EPYC).", "Together these used 2.0 vCPU-hours."]}}